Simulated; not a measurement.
{"formula": "Cs3BiCl6", "space_group": "C2/c", "property": "Bader charges", "method": {"name": "r²SCAN+rVV10, with Bader's analysis of the density", "program": "our DFT code", "known_error": "In our tests on over 100 crystals, our DFT code's and VASP's mean charges of an element differed by 0.01 e in the median, and by about 0.3 e at most, in perchlorates, where our DFT code's match a calculation with all the electrons."}, "notes": ["A Bader charge is not an oxidation state: in a salt it's usually smaller, and in an alloy it also counts how the atoms share the space.", "Our own script averages the atoms' charges, and gives any maximum of the density on a bond between two like atoms of a non-metal or metalloid to those atoms.", "The values leave out spin–orbit coupling.", "The remaining notes are on the crystal's structure and ground state.", "Without spin–orbit coupling, the gap in r²SCAN+rVV10 of a compound of Pb, Bi or Po can be far wider than the real one, as it is in PbTe and Bi₂Te₃.", "With spin–orbit coupling a gap in r²SCAN+rVV10 is usually too narrow, so it needn't be nearer the real one than the gap without."], "caution": "The crystal's structure or ground state is in some doubt; see the notes after the results.", "values": {"mean_charges_e": {"Cs": 0.87, "Bi": 1.75, "Cl": -0.73}, "mean_basin_volumes_Å3": {"Cs": 38.3, "Bi": 20.1, "Cl": 34.8}}, "structure": {"cell": {"a": 27.049, "b": 8.132, "c": 12.932, "beta": 99.4}, "sites": [["Cs", "8f", 0.0504, 0.2429, 0.9309], ["Cs", "8f", 0.1551, 0.1837, 0.6456], ["Cs", "8f", 0.1596, 0.3175, 0.2966], ["Bi", "4c", 0.25, 0.25, 0], ["Bi", "4e", 0, 0.2836, 0.25], ["Cl", "8f", 0.0567, 0.0459, 0.1804], ["Cl", "8f", 0.0587, 0.2734, 0.4393], ["Cl", "8f", 0.0572, 0.4683, 0.6891], ["Cl", "8f", 0.1728, 0.0488, 0.9186], ["Cl", "8f", 0.1746, 0.4539, 0.033], ["Cl", "8f", 0.2498, 0.11, 0.1913]], "relaxed_in": "r²SCAN+rVV10", "starting_structure": "a measured one from the Crystallography Open Database"}, "ground_state": {"method": "r²SCAN+rVV10", "program": "our DFT code", "energy_above_hull_meV_per_atom": 0, "magnetic_order": "none"}, "notes_on_the_results": {"notes": ["The basins leave out 2% of the cell, where the density is under 0.001 electrons per bohr³.", "The remaining notes are on the crystal's structure and ground state.", "The ground state's band edges weren't searched for again with spin–orbit coupling, so its gap with that may be too wide."]}, "run_times": {"this_property": ["Our DFT code, r²SCAN+rVV10 single point with Bader charges (40 atoms, 36 k-points): 37 s on 16 vCPUs (AMD EPYC)."]}}